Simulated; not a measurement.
{"formula": "EuSe2", "space_group": "I4/mcm", "property": "relaxed structure and ground state", "method": {"name": "RPBE", "program": "dft", "in_general": "The crystal is relaxed with density functional theory in a plane-wave PAW code, using RPBE, a GGA functional, with spin. DFT starts from a learned potential's guess (PET-MAD or PET-OMat) where that lies near the starting structure, and from the starting structure too where the guess goes far. A few collinear magnetic orders are tried wherever a moment survives, and the relaxation keeps the starting symmetry unless such an order lowers it. All this is at 0 K, for perfectly ordered crystals, without zero-point energy, spin–orbit coupling, a Hubbard U or long-range dispersion forces.", "caveats": ["The ground state's runs didn't search the filling of the open d or f shell, so a state of lower energy, perhaps with a gap, may have been missed."]}, "notes": ["Eu's 4f electrons are in the valence. Functionals often place such levels poorly, and we haven't tested RPBE on them."], "caution": "Some of these results are doubtful; see the notes after them.", "values": {"volume_Å3_per_atom": 27.49, "density_g_per_cm3": 6.24, "formation_energy_eV_per_atom": -1.257, "band_gap_eV": 0.0, "magnetic_order": "ferromagnetic", "net_spin_moment_μB_per_formula_unit": 6.99, "largest_atomic_spin_moment_μB": 6.78}, "structure": {"cell": {"a": 6.466, "c": 7.888}, "sites": [["Eu", "4a", 0, 0, 0.25], ["Se", "8h", 0.1369, 0.6369, 0]], "relaxed_in": "RPBE", "starting_structure": "a calculated one from the Alexandria database", "before_relaxation": {"space_group": "I4/mcm", "cell": {"a": 6.371, "c": 7.768}, "sites": [["Eu", "4a", 0, 0, 0.25], ["Se", "8h", 0.1379, 0.6379, 0]]}}, "notes_on_the_results": {"notes": ["Relaxed EuSe₂: space group I4/mcm, 6 atoms in the primitive cell, 27.49 Å³ per atom, 6.24 g/cm³", "Neighbours: Eu has 8 Se at 3.19 Å [distorted EuSe₈ square antiprism]. Se has 1 Se at 2.50 Å and 4 Eu at 3.19 Å. The shortest Eu–Eu distance is 3.94 Å.", "Formation energy: −1.257 eV per atom, from hcp Eu (space group P6_3/mmc, ferromagnetic in RPBE; RPBE puts this form 24 meV per atom lower than bcc Eu) and trigonal Se (space group P3_121).", "Magnetism: undecided, since the lowest states are too close to rank with confidence. One has opposed spins and no net moment, and the results here are for another, which is ferromagnetic, with a net moment of 6.99 μB per formula unit (μ₀M = 0.988 T). The pairs that Se bridges at over 140° are Eu–Se–Eu at 6.04 Å (142°). The moments within atomic spheres, whose radii are about 0.4 of each atom's shortest bond and so grow with it, are Eu 6.78 μB.", "This is the lowest state found from seven collinear starts. On the structure relaxed from parallel spins, rougher runs with fewer k-points give the states these energies in meV per Eu, by the share of Eu–Eu pairs that are opposed: parallel, 0; none at 3.94 Å, half at 4.57 Å and half at 6.04 Å, +2.2; none at 3.94 Å, all at 4.57 Å and all at 6.04 Å, +3.4; all at 3.94 Å, half at 4.57 Å and half at 6.04 Å, +3.8. With the full k-points, and relaxed only where that promised a gain, the best other state lies 2.2 meV per Eu higher. The list leaves out further states, from +3.8 up.", "Band gap (RPBE): none, so it is a metal. The density of states at the Fermi level, averaged over about 0.1 eV, is 0.32 per eV per atom. Its spin polarisation is 61%, in favour of the majority spin. It isn't a half-metal: the minority spin has a gap of 0.66 eV, but the Fermi level lies 0.07 eV above it."]}, "run_times": {"this_calculation": ["The learned potential PET-OMat, first guess at the structure, which DFT may not use (6 atoms): 10 s on 4 vCPUs (AMD EPYC).", "RPBE single point, 9 runs (spin-polarised): from 5 s (6 atoms, 75 k-points) to 20 s (12 atoms, 96 k-points, light settings) on 4 vCPUs, summing to 96 s.", "RPBE single point, 3 runs (12 atoms, spin-polarised): from 7 s (108 k-points, light settings) to 33 s (256 k-points) on 16 vCPUs, summing to 49 s.", "RPBE relaxation (6 atoms, 7×7×7 k-mesh, spin-polarised, 6 steps): 18 s on 4 vCPUs (AMD EPYC).", "RPBE single point with band energies (6 atoms, 8×8×8 k-mesh, bands at 145 k-points, spin-polarised): 8 s on 16 vCPUs (AMD EPYC).", "RPBE single point with band energies, 2 runs (6 atoms, 8×8×8 k-mesh, spin-polarised): 10 s (bands at 25 k-points) and 11 s (bands at 17 k-points) on 4 vCPUs (AMD EPYC).", "Together these used 25 vCPU-minutes."]}}